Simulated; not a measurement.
{"formula": "SiTe2", "space_group": "Ibam", "property": "band gap", "method": {"name": "HSE06, without phonons or spin–orbit coupling, but for the values that name the coupling", "program": "dft"}, "notes": ["The change that spin–orbit coupling makes to the gap is from HSE06 made self-consistent with it.", "In our tests on 16 gaps under 4 eV, HSE06 with the coupling was 0.2 eV narrower than measured on average, and it can be 1 eV narrower in an ionic crystal.", "Coordinates of k are in the reciprocal axes of the conventional cell.", "The remaining notes are on the crystal's structure and ground state.", "The ground state's two gaps alone don't show whether spin–orbit coupling has inverted the bands."], "caution": "The crystal's structure or ground state is in some doubt; see the notes after the results.", "values": {"band_gap_eV": 0.77, "gap_type": "indirect", "valence_top_at": "Γ", "conduction_bottom_at": "zone-boundary point k = (0, 1, 0)", "least_direct_gap_eV": 0.9, "least_direct_gap_at": "zone-boundary point k = (0, 1, 0)", "band_gap_with_spin_orbit_eV": 0.6, "least_direct_gap_with_spin_orbit_eV": 0.93}, "structure": {"cell": {"a": 6.791, "b": 9.486, "c": 6.438}, "sites": [["Si", "4a", 0, 0, 0.25], ["Te", "8j", 0.2185, 0.1326, 0]], "relaxed_in": "r²SCAN+rVV10", "starting_structure": "a calculated one from the Alexandria database"}, "ground_state": {"method": "r²SCAN+rVV10", "program": "dft", "energy_above_hull_meV_per_atom": 32, "band_gap_eV": 0.36, "band_gap_with_spin_orbit_eV": 0.22, "magnetic_order": "none"}, "notes_on_the_results": {"notes": ["The remaining notes are on the crystal's structure and ground state.", "The crystal's relaxation moved far from the starting structure.", "The crystal lies 32 meV per atom above another structure of this formula, one built by analogy with a form of SiS₂, in space group P2_1/c, whose strongest bonds, judged by their lengths, form a three-dimensional network."], "on_the_method": {"known_error": "In our tests on 27 semiconductors to which it gave under 1 eV, HSE06 missed the measured gap by 0.2 eV on average."}}, "run_times": {"this_property": ["HSE06 single point with band energies, 2 runs (6 atoms): 18 s (48 k-points, bands at 3 k-points) and 22 s (75 k-points, bands at 4 k-points) on 16 vCPUs (AMD EPYC).", "HSE06+SOC single point (6 atoms, 48 k-points): 37 s on 16 vCPUs (AMD EPYC).", "HSE06+SOC single point with band energies (6 atoms, 48 k-points, bands at 4 k-points): 1.7 min on 16 vCPUs (AMD EPYC).", "Together these used 48 vCPU-minutes."]}}